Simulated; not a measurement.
{"formula": "Na5LuW4O16", "space_group": "I4_1/a", "property": "band gap under pressure", "method": {"name": "r²SCAN, from cells of slightly less and more volume with the shape and atoms relaxed, at 0 K", "program": "dft", "known_error": "In our tests of r²SCAN on nine mostly stiff crystals without moments, the gap's dE/d ln V was on average 1.0 eV from the measured one and its dE/dP 7 meV per GPa, though a soft crystal's error per GPa can be many times that."}, "notes": ["The slopes leave out spin–orbit coupling, which can change them.", "The remaining notes are on the crystal's structure and ground state.", "In a wide-gap oxide of Ti, V, Nb, Ta, Mo or W, the gap in r²SCAN is typically 0 to 15% below the measured edge of absorption, by our tests."], "caution": "Some of these results are doubtful; see the notes after them.", "values": {"gap_slope_with_pressure_meV_per_GPa": -7.4, "gap_slope_with_log_volume_eV": 0.43, "least_direct_gap_slope_with_log_volume_eV": 0.43, "hydrostatic_bulk_modulus_GPa": 57.5}, "structure": {"origin_choice": 2, "cell": {"a": 11.376, "c": 11.202}, "sites": [["Na", "4a", 0, 0.25, 0.125], ["Na", "16f", 0.119, 0.0441, 0.8457], ["Lu", "4b", 0, 0.25, 0.625], ["W", "16f", 0.0915, 0.0665, 0.3665], ["O", "16f", 0.0315, 0.3975, 0.2757], ["O", "16f", 0.0604, 0.3635, 0.786], ["O", "16f", 0.0791, 0.4261, 0.557], ["O", "16f", 0.1837, 0.4644, 0.9785]], "relaxed_in": "r²SCAN", "starting_structure": "a calculated one from the Materials Project"}, "ground_state": {"method": "r²SCAN", "program": "dft", "energy_above_hull_meV_per_atom": 0, "band_gap_eV": 4.98, "band_gap_with_spin_orbit_eV": 4.94, "magnetic_order": "none"}, "notes_on_the_results": {"notes": ["With 2% less and more volume (steps of 0.02 in ln V), and the shape and atoms relaxed, the pressure changes by +1.21 and −1.09 GPa, which is a bulk modulus of 57.5 GPa. Each 1% of volume changes a by 0.30% and c by 0.40%.", "The r²SCAN gap changes by −10 meV when squeezed and by +7 meV when stretched, so dE/d ln V is 0.43 eV and dE/dP is −7.4 meV per GPa.", "The gap stays direct, so the least direct gap has nearly the same slope.", "A slope of under 1 eV in the volume is within the method's error, so even its sign is unsure."]}, "run_times": {"this_property": ["r²SCAN relaxation in a fixed cell, 7 runs (52 atoms, 4×4×4 k-mesh): from 21 s (4 steps) to 50 s (5 steps) on 16 vCPUs (AMD EPYC), summing to 3.6 min.", "r²SCAN single point with band energies, 3 runs (52 atoms, 16 k-points, bands at 31 k-points): 18 to 23 s each on 16 vCPUs (AMD EPYC), summing to 59 s.", "Together these used 73 vCPU-minutes."]}}